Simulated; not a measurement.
{"step": "CH2NC* → CH2* + CN*", "face": "RhAl(110)", "about": "Part of a network of reactions for the thermal atomic layer deposition of RhAl on itself. The slab was cut from the crystal at rev-vdW-DF2's lattice (a = 2.990 Å), and is 6.4 Å thick, with its lowest 50% of atoms held and Al and Rh outermost. In rev-vdW-DF2 it had the lowest surface energy of 8 endings of 5 low-index faces that aren't polar, each in its smallest cell, at chemical potentials midway between those of the film's equilibria with its two neighbouring solids. In rev-vdW-DF2's tests of this slab with Cl, CO and an adatom, a finer k-mesh than the energies' moved an energy of adsorption by up to 0.04 eV (2.3%), a wider cell (where the site was the same) by 0.009 eV (0.5%), and more held layers by 0.06 eV (3.7%), where the percentages are of those energies' mean size.", "method": "Plane-wave PAW DFT in our DFT code. rev-vdW-DF2 made the structures and vibrations, from starts that learned potentials proposed, and r²SCAN+rVV10, optB88-vdW and RPBE are single points on those structures. optB88-vdW is close kin to rev-vdW-DF2, so their agreement shows little, and RPBE has no dispersion, so it binds large fragments too weakly. A star marks what is adsorbed. Each fragment is alone in its cell on a clean face, where a film that grows is crowded and rough. Energies are electronic, with no zero-point energy unless they say so. The slab is Al32Rh32, with its lowest 32 atoms held, in a cell of 1.01 nm² by 22.5 Å, with a dipole correction. Its k-mesh is 2×2 shifted for structures and 3×3 for energies, which are extrapolated from a Gaussian smearing of 0.2 eV. Each energy had a search for lower electronic states. rev-vdW-DF2's also tested for a magnet, and the other methods have spin only where it found one. Wavenumbers are with the slab held still, so by the reduced mass the stretch of a bond to one of its atoms is too low, by up to about half where that atom is much the lighter. Reactants and products are each at their lowest found, and apart, from runs that aren't among those timed here. Atoms count as bonded within 1.22 times the sum of their covalent radii plus 0.1 Å, and hollows of different stacking aren't told apart.", "search": "The learned potential PET-MAD began 18 scans and 40 guesses with the bonds half made, and refined the lowest, which it also tried at 24 other places. Another learned potential climbed from 32 copies of the lowest tops. DFT tried 3 of the lowest paths, and a lower one may exist. Moves between sites and conformers are taken to be faster than the step. One calculator jumped between all these structures, which is the likely cause of any warning on its trajectory's energy.", "known_errors": ["Against 15 barriers of small molecules on Ru, Rh, Ir and NiAl, derived from measurements (three are those of functionals that match molecular beams, one of them RPBE), the mean absolute error was 0.41 eV (46% of the mean size) in rev-vdW-DF2, 0.50 (55%) in r²SCAN+rVV10, 0.35 (39%) in optB88-vdW and 0.16 (18%) in RPBE. On average rev-vdW-DF2 put the 7 from the gas 0.56 eV (77%) too low, the 5 splittings on the surface 0.29 eV (31%) too low and the 3 recombinations 0.28 eV (22%) too high. In rev-vdW-DF2, 29 differences between them of over 0.2 eV (0.87 on average) were 58% off, and 86% had the right sign. So rev-vdW-DF2 missed our pass mark (0.2 eV and 25%, with differences under 50% off and 85% right in sign). RPBE met it. Trends between faces are barely tested. No measured case had a halogen, a precursor or a large ligand, or was on Mo or a silicide.", "A random 162 steps were searched again on PET-MAD alone, about three times as hard and from another seed. In rev-vdW-DF2 its top was over 0.1 eV lower (about 14% of a typical barrier) in 24, and that much higher in 11. Only 10 of the lower ones were converged saddles that lead to the products, and those were at most 0.5 eV lower.", "As a test of the program alone, VASP made r²SCAN+rVV10 single points on the same structures for 1099 steps of smaller fragments without spin. Its barriers differed from our DFT code's by a mean 0.004 eV (0.6% of their mean size), and by at most 0.03."], "outcome": "The top is a saddle that was converged on DFT's forces, with a negative curvature along its mode. DFT relaxations from its two sides gave the structures before and after it. Those could stop at 0.05 eV/Å, so either may be a shelf and no true minimum.", "top_above_the_reactants_eV": {"rev-vdW-DF2": 0.68, "r²SCAN+rVV10": 0.68, "optB88-vdW": 0.63, "RPBE": 0.63, "range": "0.05 eV, 8% of their mean size (0.05 eV without RPBE)"}, "reaction_energy_eV": {"rev-vdW-DF2": -0.06, "r²SCAN+rVV10": -0.19, "optB88-vdW": -0.05, "RPBE": -0.02, "range": "0.17 eV, of values near zero (0.14 eV without RPBE)", "signs": "too near zero to tell"}, "rates": {"about": "By transition-state theory, at kT/h over the highest in free energy of the top and the two sides, with no tunnelling, diffusion or count of equivalent paths. Where two fragments meet, a constant is per site, and is to be multiplied by both coverages. The adsorbate's atoms vibrate harmonically on a rigid slab, with imaginary modes and those under 50 cm⁻¹ raised to that, which understates the entropy of what is loosely bound.", "°C": [200, 300, 400], "forward": {"rev-vdW-DF2_zero_point_change_to_the_top_eV": -0.07, "rev-vdW-DF2_prefactor_over_the_top_at_300_°C_per_s": "1.6e+13", "log10_rate_constant_per_s": {"rev-vdW-DF2": [6.7, 7.9, 8.7], "r²SCAN+rVV10": [6.7, 7.9, 8.7], "optB88-vdW": [7.2, 8.3, 9.1], "RPBE": [7.2, 8.4, 9.1], "range": [0.5, 0.5, 0.4], "range_without_RPBE": [0.5, 0.4, 0.4]}}, "backward": {"rev-vdW-DF2_zero_point_change_to_the_top_eV": 0.04, "rev-vdW-DF2_prefactor_over_the_top_at_300_°C_per_s": "9.9e+12", "log10_rate_constant_per_s": {"rev-vdW-DF2": [4.7, 6.2, 7.2], "r²SCAN+rVV10": [3.3, 5.0, 6.2], "optB88-vdW": [5.3, 6.6, 7.6], "RPBE": [5.7, 7.0, 7.9], "range": [2.4, 2.0, 1.7], "range_without_RPBE": [2.0, 1.6, 1.4]}}}, "in_rev-vdW-DF2": {"apart": {"CH2NC*": "C to 1 Rh (×2)", "CH2*": "C to 1 Al and 2 Rh", "CN*": "C to 1 Al and 2 Rh; N to 1 Al"}, "along_the_path": {"before": {"eV_against_the_top_on_the_structures_mesh": -0.75, "parting_N2–C3_Å": 1.43, "bonded": "C to 1 Rh (×2)"}, "top": {"eV_against_the_top_on_the_structures_mesh": 0.0, "parting_N2–C3_Å": 2.15, "bonded": "C to 1 Al and 1 Rh; C to 1 Rh"}, "after": {"eV_against_the_top_on_the_structures_mesh": -0.17, "parting_N2–C3_Å": 3.21, "bonded": "C to 1 Al and 1 Rh; N to 1 Al; C to 1 Rh"}}, "at_the_top": {"bonds_to_the_slab_Å": {"C1–Rh(s)": [1.96], "C1–Al(s)": [2.53], "C3–Rh(s)": [1.98]}, "own_bonds_Å": {"C1–N2": 1.19, "C3–H4": 1.09, "C3–H5": 1.09}, "bader_charge_e": -0.68, "bader_charges_e": {"C1": 0.52, "N2": -1.21, "C3": -0.14, "H4": 0.07, "H5": 0.07}, "work_function_eV": {"clean": 5.05, "with_it": 5.11}, "d_band_centre_of_the_bonded_atoms_when_clean_eV": -1.61, "largest_move_of_a_slab_atom_Å": 0.14, "wavenumbers_cm-1": "265i 41 157 165 321 368 397 519 613 752 957 1341 1937 3001 3090", "structure_Å": "C1 0.00 0.00 1.61; N2 0.65 -0.52 2.46; C3 2.39 -1.65 1.89; H4 1.97 -2.46 2.50; H5 2.96 -0.94 2.50; Al(s) 0.11 -1.88 -0.09; Rh(s) -0.76 0.61 -0.10; Rh(s) 2.70 -1.84 -0.05"}}, "run_times": ["a search for a fragment's poses with the learned potential PET-MAD (69 atoms): 200 s on 16 vCPUs (AMD EPYC).", "a search for a step's saddles with the learned potential PET-MAD (69 atoms): 289 s on 16 vCPUs (AMD EPYC).", "rev-vdW-DF2 search for a saddle and its ends in our DFT code, with the learned potential PET-MAD choosing the steps, 2 runs (69 atoms): 175 to 384 s each on 16 vCPUs (AMD EPYC).", "rev-vdW-DF2 relaxation of a slab in our DFT code (64 atoms): 21 s on 16 vCPUs (AMD EPYC).", "rev-vdW-DF2 single point on a slab in our DFT code, with a search for lower electronic states, 3 runs (64 to 69 atoms): 12 to 278 s each on 16 vCPUs (AMD EPYC, Intel Xeon).", "r²SCAN+rVV10 single point on a slab in our DFT code, with a search for lower electronic states, 2 runs (64 to 69 atoms): 55 to 135 s each on 16 vCPUs (AMD EPYC, Intel Xeon).", "optB88-vdW single point on a slab in our DFT code, with a search for lower electronic states, 2 runs (64 to 69 atoms): 19 to 25 s each on 16 vCPUs (AMD EPYC).", "RPBE single point on a slab in our DFT code, with a search for lower electronic states, 2 runs (64 to 69 atoms): 16 to 33 s each on 16 vCPUs (AMD EPYC).", "searches for saddles and their ends with a learned potential, and not DFT (69 atoms): 15 s on one shared H100.", "rev-vdW-DF2 force constants of an adsorbate by finite differences in our DFT code (69 atoms): 278 s on 16 vCPUs (AMD EPYC)."]}